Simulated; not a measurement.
{"title": "SiH₃* → SiH₂* + H*, at the two atoms of one dimer (Ge–SiH₃ and Ge–H) on Si(001)-2×1", "sort": "decomposition of an adsorbed fragment", "process": "epitaxy on Si from the vapour, or its doping, pretreatment or contamination", "equation": "SiH₃* → SiH₂* + H*", "surface": "Si(001)-2×1: rows of dimers, eight to a cell. It is clean but for the reacting site. The site is the two atoms of one dimer (Ge and Ge), of which the first bears SiH₃ and the second H. In the equation, * marks a group on the surface.", "series": [{"series": "decomposition of an adsorbed fragment, as the site's atoms change (reaction: SiH₃* → SiH₂* + H*; crystal: Si; face: (001)-2×1; cover of the other sites: none; site: the two atoms of one dimer; other atom's group: H)", "what_changes": "the site's atoms", "here": "at the two atoms of one dimer (Ge–SiH₃ and Ge–H)"}, {"series": "decomposition of an adsorbed fragment, as the reaction changes (crystal: Si; face: (001)-2×1; cover of the other sites: none; site: the two atoms of one dimer; site's atoms: Ge and Ge; other atom's group: H)", "what_changes": "the reaction", "here": "SiH₃* → SiH₂* + H*, at the two atoms of one dimer (Ge–SiH₃ and Ge–H)"}], "method": {"slab": "The slab has 7 atomic layers, and was built at the bulk's r²SCAN+rVV10 lattice constants. Its lowest two layers are held, as is the underside's ending of H. The top's reconstruction and cover were chosen, and weren't tested against others. For this record DFT relaxed all but the 64 held atoms of the slab's 149 (Ge₂Si₁₁₁H₃₆), in a periodic cell of 15.37 by 15.37 Å at 90° (2.36 nm²) that is 25 Å high.", "dft": "Plane-wave PAW DFT in our DFT code, with a cutoff of 510 eV (around which the plane waves fade out), the single k-point (0.25, 0.25), Gaussian smearing of 0.02 eV and a dipole correction. Structures were converged on r²SCAN+rVV10's own forces, to 0.03 eV/Å unless a doubt says otherwise, by our optimiser, in which a learned potential only chooses the next point. Each energy is then a single point with a search for lower electronic states, magnetic ones included. The values in HSE06-D3(BJ), rev-vdW-DF2 and RPBE are such single points on r²SCAN+rVV10's structures, and not those methods' own minima or saddles. RPBE has no dispersion term, so can put a state that dispersion binds, as it does a large adsorbed molecule, far too high.", "search": "Paths were searched with the potential PET-MAD (PET-MAD-S 1.6, learned from r²SCAN without spin), with D3(BJ) added. From 13 choices of reacting atoms it relaxed 112 poses with the bonds half made, tried to climb from 19 of them to saddles, and drove the bonds from 10 other starts, and found 6 paths, repeats included. The choices were of these sorts: the group's H moves to a surface Si atom that is two bonds from its site, and its Si atom bonds to a surface Ge atom that is bonded to its site; the group's H moves to a surface Si atom that is two bonds from its site, and its Si atom bonds to a surface Si atom that is two bonds from its site; the group's H moves to a surface Si atom that is two bonds from its site, and its Si atom bonds to a surface Si atom that is three or more bonds from its site; the group's H moves to a surface Si atom that is three or more bonds from its site, and its Si atom bonds to a surface Ge atom that is bonded to its site; the group's H moves to a surface Si atom that is three or more bonds from its site, and its Si atom bonds to a surface Si atom that is two bonds from its site; the group's H moves to a surface Si atom that is three or more bonds from its site, and its Si atom bonds to a surface Si atom that is three or more bonds from its site. 3 of the lowest paths were then tried in DFT. The record gives one that runs downhill from the gas if there is one, and otherwise the lowest, preferring those without side reactions. Each saddle has a negative curvature in DFT, and was followed down on both sides. A lower path, or another reaction altogether, may exist.", "zero_point_terms": "They are harmonic, from the vibrations of 13 atoms at and around the reacting bonds, with all the others held. Each is for r²SCAN+rVV10's own states, and needn't suit a method whose value is between others.", "warnings": "The optimiser's points go through the program's interface for dynamics, which can warn of a trajectory's energy whenever the search jumps to an unrelated structure. A real change of electronic state at a given structure shows against its single point, and is then listed as a doubt."}, "known_errors": ["This sort of step missed our check against measurements. Against a barrier that we estimated from the measured lifetime of SiH₃ on Si(001) and an assumed prefactor, with zero-point terms added and the lowest of our mechanisms, r²SCAN+rVV10 was 0.34 eV too low (36% of its size). On the same structures the error was 0.34 eV (37%) in HSE06-D3(BJ), 0.53 eV (56%) in rev-vdW-DF2, 0.40 eV (43%) in RPBE.", "In 94 random steps of this kind, a second search with two to four times the tries found a path more than 0.1 eV lower, or one with no barrier, in 6, where barriers averaged 1.0 eV. Six slower ones hadn't ended, and neither search can find a mechanism that wasn't among its routes.", "On our structures, mostly of non-metals, VASP's single points repeated 133 of r²SCAN+rVV10's barriers to 0.008 eV on average (1% of their mean size), and 159 reaction energies to 0.012 eV (1%). A finer k-mesh moved such values by under 0.01 eV on average (under 1%), and by 0.17 eV at most.", "Energies are electronic ones, extrapolated to no smearing, with no zero-point, thermal or entropy terms and no spin–orbit coupling. They hold for this slab and coverage, and the slab's size wasn't varied for this case."], "doubts": ["Some of these results are doubtful; see the notes after them."], "reacting_bonds": {"site_and_mechanism": "the group's H moves to a surface Si atom that is three or more bonds from its site, and its Si atom bonds to a surface Si atom that is two bonds from its site", "bonds_to_form": ["H147–Si10", "Si146–Si7"], "bonds_to_break": ["Si146–H147"]}, "outcome": "Two saddles were found on the path.", "values": [{"quantity": "barrier", "definition": "The energy of saddle 1 less that of the surface before the step. It's the path's largest rise from a minimum to a later saddle. The path itself starts 0.12 eV above the latter, and no barrier between those two was calculated.", "eV": {"r²SCAN+rVV10": 0.86, "HSE06-D3(BJ)": 0.97, "rev-vdW-DF2": 0.98, "RPBE": 1.08}, "agreement": "The slab's 3 methods with dispersion span 0.12 eV, or 14% of r²SCAN+rVV10's value.", "zero_point_term_to_add_eV": {"r²SCAN+rVV10": -0.11}}, {"quantity": "reverse barrier", "definition": "The energy of saddle 1 less that of the path's end. It's the largest such rise on the way back from the path's end.", "eV": {"r²SCAN+rVV10": 1.58, "HSE06-D3(BJ)": 1.56, "rev-vdW-DF2": 1.37, "RPBE": 1.4}, "agreement": "The slab's 3 methods with dispersion span 0.21 eV, or 13% of r²SCAN+rVV10's value.", "zero_point_term_to_add_eV": {"r²SCAN+rVV10": -0.12}}, {"quantity": "reaction energy", "definition": "The energy of the path's end less that of the surface before the step. It's negative where the step releases energy. The product is the minimum in which this path ends, and may not be the lowest.", "eV": {"r²SCAN+rVV10": -0.72, "HSE06-D3(BJ)": -0.59, "rev-vdW-DF2": -0.39, "RPBE": -0.32}, "agreement": "The slab's 3 methods with dispersion agree on the sign, and span 0.33 eV, or 46% of r²SCAN+rVV10's value. RPBE, without dispersion, has the same sign as r²SCAN+rVV10.", "zero_point_term_to_add_eV": {"r²SCAN+rVV10": 0.01}}, {"quantity": "reaction energy to the lowest product found", "definition": "The same equation's energy, to the lowest product of a separate search over sites and conformers, which was built by rule and relaxed by DFT. No path to that product was calculated. This case's series take this value. Its route or site, before it relaxed: the group's Si atom bridges to a Si atom of the next dimer along the row, and what it loses takes that dimer's other atom. In it Si15 is bonded to Si27, Si146, Si31 and Si16; Si16 is bonded to H147, Si28, Si32 and Si15; Si146 is bonded to H149, H148, Si15 and Ge11; H147 is bonded to Si16.", "eV": {"r²SCAN+rVV10": -0.94, "HSE06-D3(BJ)": -0.87, "rev-vdW-DF2": -0.82, "RPBE": -0.74}, "agreement": "The slab's 3 methods with dispersion agree on the sign, and span 0.12 eV, or 13% of r²SCAN+rVV10's value. RPBE, without dispersion, has the same sign as r²SCAN+rVV10."}], "rate_constants": {"about": "log₁₀ of rates in s⁻¹ over one saddle at one site, by harmonic transition-state theory. Each takes its method's energies, and r²SCAN+rVV10's quantum vibrations of the atoms that the zero-point terms cover, with those under 50 cm⁻¹ raised to that. The spread is that of the methods with dispersion. It isn't the whole error, since tunnelling, other paths, anharmonic motion and the other atoms' entropy are left out. None is given where a barrier is too low for the theory, or from a molecule that the method binds by under 3kT. They haven't been checked against measurements, and aren't rates of growth or etching.", "tables": [{"of": "From the surface before the step over saddle 1.", "rates": [{"celsius": 400, "log10_per_second": {"r²SCAN+rVV10": 6.7, "HSE06-D3(BJ)": 5.9, "rev-vdW-DF2": 5.8, "RPBE": 5.1}, "spread_in_decades": 0.9}, {"celsius": 600, "log10_per_second": {"r²SCAN+rVV10": 8.1, "HSE06-D3(BJ)": 7.4, "rev-vdW-DF2": 7.4, "RPBE": 6.8}, "spread_in_decades": 0.7}, {"celsius": 800, "log10_per_second": {"r²SCAN+rVV10": 8.9, "HSE06-D3(BJ)": 8.4, "rev-vdW-DF2": 8.3, "RPBE": 7.9}, "spread_in_decades": 0.6}, {"celsius": 1000, "log10_per_second": {"r²SCAN+rVV10": 9.5, "HSE06-D3(BJ)": 9.1, "rev-vdW-DF2": 9.0, "RPBE": 8.6}, "spread_in_decades": 0.5}]}, {"of": "Backwards from the path's end over saddle 1.", "rates": [{"celsius": 400, "log10_per_second": {"r²SCAN+rVV10": 2.7, "HSE06-D3(BJ)": 2.9, "rev-vdW-DF2": 4.3, "RPBE": 4.1}, "spread_in_decades": 1.6}, {"celsius": 600, "log10_per_second": {"r²SCAN+rVV10": 5.4, "HSE06-D3(BJ)": 5.5, "rev-vdW-DF2": 6.6, "RPBE": 6.4}, "spread_in_decades": 1.2}, {"celsius": 800, "log10_per_second": {"r²SCAN+rVV10": 7.0, "HSE06-D3(BJ)": 7.1, "rev-vdW-DF2": 8.0, "RPBE": 7.8}, "spread_in_decades": 1.0}, {"celsius": 1000, "log10_per_second": {"r²SCAN+rVV10": 8.1, "HSE06-D3(BJ)": 8.2, "rev-vdW-DF2": 9.0, "RPBE": 8.8}, "spread_in_decades": 0.9}]}]}, "notes": ["Where two minima follow each other on the path, the saddle between them wasn't located. They can differ in conformation or in bonding.", "HSE06-D3(BJ)'s values are less sure, since the program warned of the surface before the step, saddle 1, saddle 2 and the path's end (dispersion reference change)."], "states": {"about": "All of these are r²SCAN+rVV10's, unless a key names another method. An atom's number is its place in the cell, and a bonded neighbour is any atom within about 1.3 times the sum of the covalent radii, which at a saddle can be a mere contact. Energies count from the surface before the step, with any arriving gas far away. An imaginary wavenumber is from DFT's curvature along a direction that the optimiser's model gave, so its size is a lower limit. Stiff vibrations are the harmonic ones above 1300 cm⁻¹, of the atoms around the reacting bonds alone. Bader's charges are left out where their basins were doubtful, and on a slab with covalent bonds between like atoms, where their signs can mislead. Löwdin's are on another scale, and are too positive by the electrons that their orbitals miss, as their mean shows. Atoms' moments are Hirshfeld's. A slab's gap and edges are those of the whole thin slab at its k-points, surface states and underside included, so they aren't the material's own. Those points omit Γ, so they can overstate even the slab's gap, and serve only to compare states. The dipole is the whole cell's, and is positive where its positive end is on top.", "in_order": [{"state": "the surface before the step", "is": "a minimum", "energy_eV": 0.0, "lengths_Å": {"H147–Si10": 3.51, "Si146–Si7": 4.47, "Si146–H147": 1.49}, "stiff_vibrations_per_cm": [2203, 2221, 2225], "bonded_neighbours_Å": {"Si7": "Si8 2.32, Si19 2.37, Si23 2.38", "Si10": "Si9 2.34, Si26 2.39, Si22 2.39", "Si146": "H149 1.48, H148 1.48, H147 1.49, Ge11 2.38", "H147": "Si146 1.49"}, "loewdin_charges_e": {"Si7": -0.14, "Si10": -0.13, "Si146": 0.44, "H147": -0.06, "mean of all atoms": 0.04}, "gap_eV": {"r²SCAN+rVV10": 0.64, "HSE06-D3(BJ)": 1.02}, "band_edges_from_the_vacuum_eV": {"r²SCAN+rVV10": {"highest_filled": -5.28, "lowest_empty": -4.64}, "HSE06-D3(BJ)": {"highest_filled": -5.45, "lowest_empty": -4.43}}, "dipole_e_Å": -0.21}, {"state": "the path's start", "is": "a minimum", "energy_eV": 0.12, "lengths_Å": {"H147–Si10": 3.74, "Si146–Si7": 4.42, "Si146–H147": 1.49}}, {"state": "saddle 1", "is": "a saddle", "energy_eV": 0.86, "lengths_Å": {"H147–Si10": 1.65, "Si146–Si7": 4.51, "Si146–H147": 1.99}, "angles_deg": {"Si146–H147–Si10": 155, "H147–Si146–Si7": 108}, "imaginary_wavenumber_per_cm": 787, "stiff_vibrations_per_cm": [2180, 2210], "bonded_neighbours_Å": {"Si7": "Si8 2.32, Si19 2.37, Si23 2.39", "Si10": "H147 1.65, Si26 2.35, Si22 2.35, Si9 2.42", "Si146": "H148 1.49, H149 1.49, Ge11 2.39", "H147": "Si10 1.65"}, "loewdin_charges_e": {"Si7": -0.14, "Si10": 0.15, "Si146": 0.36, "H147": -0.07, "mean of all atoms": 0.04}, "moments_muB": {"cell": 2.0, "Si9": 0.63, "Si146": 0.4, "Si10": 0.23}, "gap_eV": {"r²SCAN+rVV10": 0.58, "HSE06-D3(BJ)": 0.91}, "dipole_e_Å": -0.13}, {"state": "intermediate 1", "is": "a minimum", "energy_eV": 0.51, "lengths_Å": {"H147–Si10": 1.49, "Si146–Si7": 4.4, "Si146–H147": 3.81}}, {"state": "intermediate 2", "is": "a minimum", "energy_eV": 0.52, "lengths_Å": {"H147–Si10": 1.49, "Si146–Si7": 4.16, "Si146–H147": 3.95}}, {"state": "saddle 2", "is": "a saddle", "energy_eV": 0.54, "lengths_Å": {"H147–Si10": 1.49, "Si146–Si7": 3.58, "Si146–H147": 4.01}, "angles_deg": {"Si146–H147–Si10": 121, "H147–Si146–Si7": 107}, "imaginary_wavenumber_per_cm": 62, "stiff_vibrations_per_cm": [2162, 2175, 2194], "bonded_neighbours_Å": {"Si7": "Si8 2.33, Si23 2.38, Si19 2.39", "Si10": "H147 1.49, Si26 2.36, Si22 2.36, Si9 2.39", "Si146": "H148 1.49, H149 1.49, Ge11 2.36", "H147": "Si10 1.49"}, "loewdin_charges_e": {"Si7": -0.12, "Si10": 0.19, "Si146": 0.29, "H147": -0.04, "mean of all atoms": 0.04}, "moments_muB": {"cell": 0.0, "Si146": -0.65, "Si9": 0.58}, "gap_eV": {"r²SCAN+rVV10": 0.51, "HSE06-D3(BJ)": 0.85}, "dipole_e_Å": -0.18}, {"state": "the path's end", "is": "a minimum", "energy_eV": -0.72, "lengths_Å": {"H147–Si10": 1.49, "Si146–Si7": 2.4, "Si146–H147": 4.45}, "stiff_vibrations_per_cm": [2149, 2168, 2174], "bonded_neighbours_Å": {"Si7": "Si23 2.35, Si8 2.39, Si19 2.40, Si146 2.40", "Si10": "H147 1.49, Si26 2.36, Si22 2.36, Si9 2.39", "Si146": "H148 1.49, H149 1.49, Si7 2.40, Ge11 2.45", "H147": "Si10 1.49"}, "loewdin_charges_e": {"Si7": 0.01, "Si10": 0.18, "Si146": 0.37, "H147": -0.04, "mean of all atoms": 0.04}, "moments_muB": {"cell": 0.0, "Si8": -0.58, "Si9": 0.58}, "gap_eV": {"r²SCAN+rVV10": 0.63, "HSE06-D3(BJ)": 0.98}, "dipole_e_Å": -0.09}]}, "structures": {"about": "Positions in Å of the reacting groups and the atoms that hold them, with the vacuum along +z. The slab is periodic in its plane, so two bonded atoms may be printed a cell apart. The minima and saddles are r²SCAN+rVV10's.", "the path's start": "Si7 8.28 3.85 15.23; Si8 10.49 3.80 14.53; Si9 0.70 7.69 14.81; Si10 3.00 7.69 14.89; Ge11 8.27 7.69 15.03; Si19 7.79 2.01 13.81; Si22 3.75 5.78 13.76; Si23 7.81 5.69 13.79; Si26 3.75 9.60 13.76; Si146 7.43 7.69 17.25; H147 5.94 7.69 17.20; H148 7.89 6.47 17.97; H149 7.90 8.90 17.98", "saddle 1": "Si7 8.25 3.86 15.21; Si8 10.47 3.80 14.54; Si9 0.79 7.69 14.96; Si10 3.21 7.69 14.97; Ge11 8.08 7.69 15.00; Si19 7.78 2.01 13.80; Si22 3.76 5.78 13.71; Si23 7.78 5.67 13.74; Si26 3.76 9.59 13.71; Si146 6.34 7.68 16.64; H147 4.43 7.69 16.07; H148 6.26 6.47 17.49; H149 6.26 8.90 17.50", "saddle 2": "Si7 8.27 3.92 15.23; Si8 10.49 3.80 14.54; Si9 0.67 7.69 14.90; Si10 3.05 7.69 15.00; Ge11 8.27 7.66 15.01; Si19 7.78 2.04 13.84; Si22 3.75 5.81 13.76; Si23 7.82 5.70 13.71; Si26 3.74 9.58 13.76; Si146 7.46 6.88 17.08; H147 3.60 7.70 16.39; H148 7.63 7.73 18.29; H149 6.03 6.48 16.95", "the path's end": "Si7 8.42 4.06 14.99; Si8 10.80 3.87 14.91; Si9 0.68 7.68 14.90; Si10 3.06 7.69 15.00; Ge11 8.32 7.51 15.04; Si19 7.75 2.03 13.89; Si22 3.77 5.80 13.76; Si23 7.86 5.76 13.47; Si26 3.73 9.58 13.76; Si146 7.59 5.70 16.53; H147 3.62 7.69 16.38; H148 7.98 5.69 17.97; H149 6.10 5.67 16.45"}, "notes_on_the_results": {"doubts": ["In at least one state a bare dimer is flat, with opposed spins, where the clean face's are buckled. ", "The program warned of the lowest product in HSE06-D3(BJ) (dispersion reference change).", "Another proposed path, which might be lower, came to nothing in DFT. The path has a hump, at which no saddle was found.", "The total spin changes between the path's start and saddle 1. The crossing between the spin states wasn't calculated, and may lie higher or slow the step.", "The total spin changes between saddle 1 and intermediate 1. The crossing between the spin states wasn't calculated, and may lie higher or slow the step."]}, "run_times": ["relaxations with the learned potential PET-MAD and D3(BJ) (149 atoms): 54 s on 8 vCPUs (Intel Xeon).", "r²SCAN+rVV10 relaxation in our DFT code, with the learned potential PET-MAD choosing the steps, 13 runs (149 atoms): 56 to 775 s each on 16 vCPUs (AMD EPYC, Intel Xeon).", "r²SCAN+rVV10 single point in our DFT code, with a search for lower electronic states, 25 runs (149 atoms): 151 to 1,734 s each on 16 vCPUs (AMD EPYC, AMD EPYC 9755, Intel Xeon).", "search for the step's paths with the learned potential PET-MAD and D3(BJ) (149 atoms): 3,350 s on 16 vCPUs (Intel Xeon).", "r²SCAN+rVV10 search for saddles and their ends in our DFT code, with the learned potential PET-MAD choosing the steps, 2 runs (149 atoms): 3,294 to 24,921 s each on 16 vCPUs (AMD EPYC).", "rev-vdW-DF2 single point in our DFT code, with a search for lower electronic states, 2 runs (149 atoms): 59 to 74 s each on 16 vCPUs (AMD EPYC).", "RPBE single point in our DFT code, with a search for lower electronic states, 2 runs (149 atoms): 71 to 137 s each on 16 vCPUs (AMD EPYC, Intel Xeon).", "HSE06-D3(BJ) single point in our DFT code, with a search for lower electronic states (149 atoms): 21 s on one H200.", "rev-vdW-DF2 single points on 3 structures in our DFT code, with a search for lower electronic states (149 atoms): 641 s on 16 vCPUs (AMD EPYC).", "RPBE single points on 3 structures in our DFT code, with a search for lower electronic states (149 atoms): 570 s on 16 vCPUs (AMD EPYC).", "HSE06-D3(BJ) single points on 3 structures in our DFT code, with a search for lower electronic states (149 atoms): 64 s on one H200.", "r²SCAN+rVV10 force constants by finite differences in our DFT code, 4 runs (149 atoms): 973 to 3,393 s each on 16 vCPUs (AMD EPYC).", "search for the lowest product with the learned potential PET-MAD and D3(BJ) (149 atoms): 531 s on 16 vCPUs (AMD EPYC).", "HSE06-D3(BJ) single point in our DFT code, with a search for lower electronic states (149 atoms): 556 s on 16 vCPUs (AMD EPYC)."]}